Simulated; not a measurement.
{"formula": "MgTe6O13", "space_group": "R-3", "property": "phonon spectrum", "method": {"name": "harmonic phonons by finite displacements in r²SCAN", "program": "The DFT code for the forces and phonopy 4.13 for the interpolation, with our own scripts for the force constants and sums", "known_error": "In our tests of r²SCAN on insulators without moments, the highest optical frequency at Γ, without any longitudinal shift, was typically 1.3% from the measured one (91 crystals) and the entropy at 298 K 1.2% (62), with nine in ten within about 6 and 4%, but one soft polar mode was 30% too low."}, "notes": ["The force constants are from frozen waves at 4 distinct wavevectors, on a superlattice that is at least 17 Å across.", "The LO–TO splitting is from Born charges and ε∞ found by perturbation theory with r²SCAN.", "The optical frequencies at Γ are without the shift of the longitudinal modes.", "The sums over the modes are given whether or not the crystal survives to each temperature, and leave out anharmonicity and thermal expansion.", "An instability between the calculated wavevectors could be missed, as could a weak one to a uniform strain.", "The Debye temperature is that of a Debye spectrum with the same mean frequency, and can lie far from the usual one, which rests on the sound waves.", "The dispersion's lines are in the reciprocal axes of the conventional cell, and run from Γ up to the wave that doubles the primitive cell. A point with * is interpolated, which is least sure for the lowest branches, and can make a real mode imaginary. At ζ = 0 the longitudinal modes have their shift for that direction. Only the lowest and the highest modes are listed, and … stands for the rest.", "Wavevectors q are in the reciprocal axes of the conventional cell.", "The values leave out spin–orbit coupling.", "The remaining notes are on the crystal's structure and ground state.", "The gap in r²SCAN is typically 20 to 30% too narrow, by our tests."], "structure": {"cell": {"a": 10.205, "c": 19.148}, "sites": [["Mg", "6c", 0, 0, 0.2434], ["Te", "18f", 0.0624, 0.2321, 0.9088], ["Te", "18f", 0.0832, 0.238, 0.4042], ["O", "6c", 0, 0, 0.412], ["O", "18f", 0.0021, 0.2524, 0.5528], ["O", "18f", 0.0516, 0.1921, 0.8136], ["O", "18f", 0.055, 0.183, 0.0693], ["O", "18f", 0.091, 0.8873, 0.307]], "relaxed_in": "r²SCAN", "starting_structure": "a measured one from the Crystallography Open Database"}, "values": {"has_imaginary_modes": false, "highest_frequency_cm-1": 809, "optical_frequencies_at_gamma_cm-1": [55, 55, 58, 58, 74, 76, 76, 82, 82, 85, 88, 95, 95, 99, 105, 122, 122, 128, 130, 130, 146, 146, 146, 149, 149, 155, 155, 158, 167, 167, 167, 177, 177, 189, 195, 197, 197, 201, 206, 207, 207, 214, 214, 232, 232, 232, 242, 242, 244, 249, 249, 252, 252, 267, 267, 267, 272, 286, 300, 301, 301, 308, 308, 310, 321, 321, 324, 324, 325, 338, 338, 357, 359, 359, 367, 367, 367, 368, 383, 383, 402, 402, 402, 430, 430, 454, 460, 488, 488, 493, 498, 504, 504, 564, 575, 586, 586, 608, 634, 634, 646, 646, 655, 666, 666, 712, 712, 717, 729, 729, 731, 768, 770, 770, 782, 792, 792], "highest_longitudinal_frequency_at_gamma_cm-1": 808, "frequencies_at_zone_boundary_cm-1": {"q = (1/2, 0, 1/2)": [42, 44, 47, 47, 57, 60, 64, 70, 75, 78, 83, 83, 87, 92, 96, 101, 102, 107, 116, 121, 122, 130, 135, 138, 139, 148, 149, 150, 155, 156, 161, 162, 167, 170, 177, 181, 184, 191, 194, 199, 204, 205, 205, 207, 210, 221, 221, 228, 233, 234, 242, 246, 247, 257, 259, 259, 266, 267, 271, 272, 275, 298, 302, 304, 309, 310, 323, 324, 325, 329, 332, 335, 341, 348, 354, 357, 364, 366, 371, 376, 377, 384, 402, 405, 405, 427, 442, 448, 458, 458, 467, 468, 489, 504, 509, 515, 569, 570, 591, 596, 616, 628, 640, 649, 654, 655, 675, 683, 711, 717, 723, 733, 738, 742, 765, 766, 774, 790, 792, 796], "q = (0, 1/2, 1)": [42, 50, 54, 58, 60, 65, 66, 67, 69, 77, 78, 82, 88, 95, 96, 99, 100, 107, 109, 120, 124, 126, 136, 141, 144, 148, 149, 151, 152, 158, 159, 161, 164, 176, 177, 180, 182, 189, 195, 198, 198, 201, 203, 204, 214, 218, 221, 228, 232, 236, 239, 244, 249, 252, 256, 258, 260, 268, 270, 274, 278, 296, 301, 302, 313, 317, 320, 324, 326, 331, 333, 338, 343, 348, 349, 357, 361, 366, 368, 374, 380, 393, 396, 401, 406, 412, 446, 446, 455, 458, 469, 470, 488, 511, 512, 516, 569, 575, 597, 607, 607, 616, 637, 650, 652, 661, 670, 681, 709, 720, 725, 732, 739, 742, 762, 768, 779, 781, 794, 799], "q = (0, 0, 3/2)": [44, 44, 46, 46, 62, 62, 69, 69, 75, 75, 76, 76, 86, 87, 92, 98, 98, 105, 112, 112, 133, 137, 141, 141, 144, 144, 146, 146, 157, 159, 159, 167, 167, 167, 187, 187, 188, 188, 190, 197, 202, 203, 203, 214, 215, 215, 224, 224, 227, 227, 238, 238, 240, 247, 247, 252, 270, 270, 270, 272, 295, 304, 304, 309, 309, 310, 311, 325, 325, 326, 326, 331, 344, 344, 354, 354, 357, 367, 367, 371, 374, 374, 380, 408, 411, 411, 439, 439, 455, 458, 483, 483, 497, 506, 515, 515, 574, 581, 595, 595, 614, 614, 651, 651, 655, 655, 656, 675, 713, 717, 717, 732, 732, 738, 764, 781, 781, 781, 781, 809]}, "dispersion_cm-1": {"(ζ, 0, 0)": {"ζ = 0": [0, 0, 0, 55, 55, 58, 59, 74, 76, 76, 82, 85, 89, 93, 95, 96, 99, 105, 122, "…", 768, 770, 770, 782, 792, 794], "ζ = 3/4*": [35, 43, 50, 53, 59, 64, 65, 67, 72, 75, 80, 81, 87, 89, 93, "…", 772, 777, 786, 788, 805], "ζ = 3/2": [42, 50, 54, 58, 60, 65, 66, 67, 69, 77, 78, 82, 88, 95, 96, "…", 768, 779, 781, 794, 799]}, "(ζ, ζ, 0)": {"ζ = 0": [0, 0, 0, 55, 55, 58, 59, 74, 76, 76, 82, 85, 89, 93, 95, 96, 99, 105, 122, "…", 768, 770, 770, 782, 792, 794], "ζ = 1/3*": [36, 44, 51, 55, 61, 62, 67, 67, 73, 76, 83, 85, 90, 93, 96, "…", 769, 777, 783, 792, 798], "ζ = 1/2": [42, 50, 54, 58, 60, 65, 66, 67, 69, 77, 78, 82, 88, 95, 96, "…", 768, 779, 781, 794, 799]}, "(0, 0, ζ)": {"ζ = 0": [0, 0, 0, 55, 55, 58, 58, 75, 76, 76, 82, 82, 85, 89, 95, 95, 105, 107, 122, 122, 128, 130, 130, 146, 146, "…", 733, 768, 770, 770, 792, 792, 808], "ζ = 3/4*": [23, 23, 53, 54, 54, 60, 60, 72, 72, 72, 81, 81, 88, 88, 92, 96, 96, 110, 117, 117, 131, 131, 133, "…", 736, 766, 772, 772, 790, 790, 808], "ζ = 3/2": [44, 44, 46, 46, 62, 62, 69, 69, 75, 75, 76, 76, 86, 87, 92, 98, 98, 105, 112, 112, 133, 137, "…", 738, 764, 781, 781, 781, 781, 809]}}, "density_of_states": {"bin_width_cm-1": 50, "percent_of_modes": [2, 11, 9, 11, 10, 8, 10, 7, 4, 4, 2, 3, 3, 4, 5, 5, 0]}, "mean_frequency_cm-1": 332, "mean_frequency_by_element_cm-1": {"Mg": 286, "Te": 176, "O": 408}, "debye_temperature_of_the_mean_frequency_K": 638, "widest_gap_cm-1": 48, "branch_groups": [{"branches": 96, "range_cm-1": [0, 516], "kinetic_energy_percent": {"O": 58, "Te": 36}}, {"branches": 12, "range_cm-1": [564, 687], "kinetic_energy_percent": {"O": 93}}, {"branches": 6, "range_cm-1": [709, 750], "kinetic_energy_percent": {"O": 92}}, {"branches": 6, "range_cm-1": [761, 809], "kinetic_energy_percent": {"O": 92}}], "zero_point_energy_meV_per_atom": 61.8, "vibrational_free_energy_meV_per_atom": {"50 K": 61, "100 K": 59, "200 K": 48, "298 K": 28, "600 K": -68, "1000 K": -251}, "vibrational_entropy_J_per_K_mol_atoms": {"50 K": 2.2, "100 K": 6.6, "200 K": 15.4, "298 K": 22.5, "600 K": 37.7, "1000 K": 49.8}, "isochoric_heat_capacity_J_per_K_mol_atoms": {"50 K": 4.0, "100 K": 9.3, "200 K": 16.1, "298 K": 19.6, "600 K": 23.2, "1000 K": 24.3}, "isochoric_specific_heat_at_298_K_J_per_g_K": 0.393, "mean_on_site_force_constant_N_per_m": {"Mg": 126, "Te": 399, "O": 198}, "rms_displacement_along_one_axis_at_298_K_Å": {"Mg": 0.088, "Te": 0.088, "O": 0.105}, "rms_displacement_along_one_axis_at_0_K_Å": {"Mg": 0.053, "Te": 0.035, "O": 0.061}, "rms_displacement_by_axis_at_298_K_Å": {"Mg": {"c": 0.085, "perpendicular to c": 0.089}, "Te": {"c": 0.08, "perpendicular to c": 0.091}, "O": {"c": 0.103, "perpendicular to c": 0.106}}}, "ground_state": {"method": "r²SCAN", "program": "dft", "energy_above_hull_meV_per_atom": 1, "magnetic_order": "none"}, "notes_on_the_results": {"notes": ["The zone's boundary is listed only where a wave doubles the cell. The softest mode there has 84% of its kinetic energy on Te and 15% on O. Te moves furthest."]}, "run_times": {"this_property": ["r²SCAN single point, 184 runs: from 11 s (40 atoms, 32 k-points) to 55 s (80 atoms, 16 k-points) on 16 vCPUs (AMD EPYC), summing to 1.9 h.", "r²SCAN DFPT permittivity and Born charges with their ground state (40 atoms, 3×3×3 k-mesh, further k-points of its own for the field's response): 26 s on 16 vCPUs (AMD EPYC).", "phonopy, phonon spectrum and thermal properties from given force constants (40 atoms): 17 s on 4 vCPUs (Intel Xeon).", "phonopy, phonon density of states from given force constants (40 atoms): 3 s on 4 vCPUs (Intel Xeon).", "phonopy, phonon dispersion from given force constants (40 atoms): 2 s on 4 vCPUs (Intel Xeon).", "Together these used 31 vCPU-hours."]}}